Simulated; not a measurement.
{"formula": "VCr2Ir5", "space_group": "Immm", "property": "orbital make-up of the electronic states", "method": {"name": "r²SCAN, with Löwdin's projections of the states", "program": "our DFT code", "known_error": "In our tests on 61 crystals, our DFT code and VASP agreed within 0.05 eV on a centre and 1 point on a share nine times in ten, but another choice of orbitals often changes a share by 10 to 60% of itself, and typically moves a centre by 0.1 eV, or by 0.3 for an early metal's d and 0.7 for a metal's p."}, "notes": ["Our DFT code projects the states on free atoms' orbitals, made orthogonal by Löwdin's method, and our own script averages over energy, so counts and shares are approximate.", "A shell's centre is the mean energy of the middle 80% of its filled states, over all its element's atoms, and its marks are the means around their 10% and 90% points. Its count includes its share of the bonds, so a formally empty shell has one too.", "Energies are from the Fermi level, and states are counted down to −12 eV, or −17 for V 3d and Cr 3d. A shell may have gaps between its marks, so its centre is a mean and needn't be a level. Weight in a distant band can pull a mark far out, and the centre too.", "Densities of states are of both spins, and are converged to about 5%, except beside narrow peaks and in dips. Those at the Fermi level are averaged over about 0.1 eV, so beside a steep edge they take in its tail.", "The rest of the states lies in shells that aren't named, such as most elements' outer s, or in no orbital, as between the atoms. Most metals' empty p shells aren't projected on, so their neighbours' counts and shares take in part of that weight.", "These states are calculated without spin–orbit coupling, which would split Ir 5d.", "The remaining notes are on the crystal's structure and ground state.", "r²SCAN puts the magnetic metals Cr, Fe and Co too low in energy beside many of their compounds, so one that has been made can seem unstable, most of all where that element is among its competing phases.", "r²SCAN can give a metal moments that are too large, or that the real one lacks, and can choose the wrong order."], "values": {"filled_shells": {"V 3d": {"electrons_per_atom": 3.8, "centre_eV": -2.4, "lower_mark_eV": -5.6, "upper_mark_eV": -0.5}, "Cr 3d": {"electrons_per_atom": 5.0, "centre_eV": -2.24, "lower_mark_eV": -5.2, "upper_mark_eV": -0.5}, "Ir 5d": {"electrons_per_atom": 7.9, "centre_eV": -3.57, "lower_mark_eV": -6.1, "upper_mark_eV": -1.0}}, "states_at_the_fermi_level_per_eV_per_atom": 0.69, "mean_states_per_eV_per_atom_in_ranges_from_the_fermi_level": {"−1.5 to 0 eV": 1.09, "−0.3 to 0 eV": 0.76, "0 to 0.3 eV": 0.61, "0 to 1.5 eV": 0.82}, "shares_at_the_fermi_level_percent": {"Ir 5d": 45, "Cr 3d": 26, "V 3d": 18, "the rest": 11}, "states_at_the_fermi_level_per_eV_per_atom_of_its_element": {"V 3d": 0.99, "Cr 3d": 0.73, "Ir 5d": 0.49}}, "structure": {"cell": {"a": 5.41, "b": 5.426, "c": 7.484}, "sites": [["V", "2a", 0, 0, 0], ["Cr", "2c", 0.5, 0.5, 0], ["Cr", "2d", 0.5, 0, 0.5], ["Ir", "2b", 0, 0.5, 0.5], ["Ir", "8k", 0.25, 0.25, 0.25]], "relaxed_in": "r²SCAN", "starting_structure": "a calculated one from the Alexandria database"}, "ground_state": {"method": "r²SCAN", "program": "our DFT code", "energy_above_hull_meV_per_atom": 32, "magnetic_order": "ferrimagnetic"}, "notes_on_the_results": {"notes": ["Within 1.5 eV of the Fermi level the density of states, per eV and atom and averaged over about 0.1 eV, is highest (1.32) at −0.95 eV. Within 1.5 eV of the Fermi level it is lowest (0.56) at +0.25 eV."]}, "run_times": {"this_property": ["Our DFT code, r²SCAN single point with density of states (8 atoms, 9×9×9 k-mesh, 17×17×17 k-mesh for the density of states, spin-polarised): 2.0 min on 16 vCPUs (Intel Xeon)."]}}